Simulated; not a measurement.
{"formula": "MgCO3", "space_group": "R-3c", "property": "dielectric response", "method": {"name": "r²SCAN perturbation theory, at 0 K", "program": "dft", "known_error": "In our tests against measurements, in r²SCAN, electronic permittivities of main-group and closed-shell compounds were typically 4% too high (65 crystals), and static ones under 20 were 4% off (85, mostly measured at room temperature)."}, "notes": ["The indices and the reflectance, at normal incidence, hold well below the gap and above the vibrations, and the polarisability is by Clausius and Mossotti's relation. A single permittivity is a mean over directions, and the single index and the reflectance follow from the mean electronic permittivity. The principal indices are listed lowest first, and the birefringence is their spread.", "Tensors have x along a and y in the plane of a and b, and a Born tensor is that of the atom at its site's listed position, with a row for each direction of the field.", "The listed frequencies are harmonic, at Γ and transverse, with each degenerate set given once. Stability away from Γ wasn't calculated.", "The remaining notes are on the crystal's structure and ground state.", "The gap in r²SCAN is typically 20 to 30% too narrow, by our tests."], "caution": "The crystal's structure or ground state is in some doubt; see the notes after the results.", "structure": {"cell": {"a": 4.636, "c": 14.949}, "sites": [["Mg", "6b", 0, 0, 0], ["C", "6a", 0, 0, 0.25], ["O", "18e", 0.277, 0, 0.25]], "relaxed_in": "r²SCAN", "starting_structure": "a measured one from the Crystallography Open Database"}, "values": {"static_permittivity": 6.53, "electronic_permittivity": 2.66, "ionic_permittivity": 3.86, "refractive_index": 1.63, "principal_refractive_indices": [1.512, 1.689, 1.689], "birefringence": 0.177, "reflectance_below_the_gap": 0.058, "electronic_polarisability_Å3_per_formula_unit": 3.95, "static_permittivity_tensor": [[7.06, 0, 0], [0, 7.06, 0], [0, 0, 5.45]], "electronic_permittivity_tensor": [[2.85, 0, 0], [0, 2.85, 0], [0, 0, 2.29]], "born_charges_e": [{"site": "Mg", "mean": 2.22, "tensor": [[2.29, 0.27, 0], [-0.27, 2.29, 0], [0, 0, 2.08]]}, {"site": "C", "mean": 2.22, "tensor": [[3.07, 0, 0], [0, 3.07, 0], [0, 0, 0.53]]}, {"site": "O", "mean": -1.48, "tensor": [[-2.39, 0, 0], [0, -1.19, -0.14], [0, -0.1, -0.87]]}], "infrared_active_frequencies_cm-1": [230, 236, 310, 367, 377, 744, 865, 1439], "permittivity_that_each_adds": [0.53, 0.66, 0.26, 1.55, 0.35, 0.02, 0.05, 0.44], "other_optical_frequencies_cm-1": [218, 313, 337, 370, 376, 736, 873, 1104, 1106, 1458], "highest_polar_longitudinal_frequency_cm-1": 1606}, "measured": ["The measured highest Raman-active phonon that isn't an LO mode is 1446 cm⁻¹, at room temperature, by Raman scattering, on a single crystal (Liang et al., Minerals, 2023).", "The measured refractive index is 1.51, for light polarised along c, on a powder (Swanson et al., NBS Circular 539, 1957).", "The measured refractive index is 1.7, for light polarised in the basal plane, on a powder (Swanson et al., NBS Circular 539, 1957).", "A measured frequency includes anharmonicity, which a harmonic one leaves out, and a mode that the measurement doesn't see can lie higher.", "An index that is measured with visible or near-infrared light lies above its long-wavelength limit, and the more so the nearer the light is to the gap.", "Measured: refractive index 1.65 (magnesite, orientation-averaged, visible, relative to air).", "Measured: size of the birefringence 0.191 (magnesite, at 589 nm, uniaxial negative).", "Measured: size of the birefringence 0.202 (magnesite, single crystal, at 589 nm).", "Measured: size of the birefringence 0.191 (magnesite, at 589 nm).", "Measured: static permittivity 8.1 (298 K).", "Measured: static permittivity 8.1 (291 K, at 0.2 MHz)."], "ground_state": {"method": "r²SCAN", "program": "dft", "energy_above_hull_meV_per_atom": 0, "magnetic_order": "none"}, "notes_on_the_results": {"notes": ["Of the 3.86 that the ions add to the mean permittivity, 1.55 comes from the vibration at 367 cm⁻¹ (kinetic energy 58% Mg and 38% O), 0.66 from that at 236 cm⁻¹ (65% O and 33% Mg) and 0.53 from that at 230 cm⁻¹ (82% O and 17% Mg). The polar vibrations' mean frequency, weighted by what each adds and taken over inverse squares, is 315 cm⁻¹.", "The lowest optical vibration's kinetic energy is 82% O and 18% C, and the highest one's 75% C and 25% O.", "The structure's symmetry forbids piezoelectricity.", "The remaining notes are on the crystal's structure and ground state.", "Learned potentials relaxed some other structures of this formula and put them higher, and DFT didn't calculate them, so one may still be lower."]}, "run_times": {"this_property": ["r²SCAN DFPT Γ-point phonons, permittivity and Born charges with their ground state (10 atoms, 100 k-points): 36 s on 16 vCPUs (Intel Xeon)."]}}